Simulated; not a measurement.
{"formula": "Si3As4", "space_group": "P-43m", "property": "refractive index and optical absorption", "method": {"name": "r²SCAN by independent particles, moved to HSE06's gap, without excitons, local fields, phonons or spin–orbit coupling", "program": "dft", "known_error": "In our tests on 54 crystals with direct gaps over 1.2 eV, it missed the refractive index measured below the gap by 3% on average, while Abbe numbers were about a quarter too high, and absorption near the edge was often only half the measured."}, "caution": "Some of these results are doubtful; see the notes after them.", "structure": {"cell": {"a": 5.328}, "sites": [["Si", "3c", 0, 0.5, 0.5], ["As", "4e", 0.224, 0.224, 0.224]], "relaxed_in": "r²SCAN", "starting_structure": "a calculated one from the Materials Project"}, "values": {"refractive_index_at_long_wavelengths": 3.62, "electronic_permittivity": 13.1, "refractive_index_at_589_nm": 4.23, "abbe_number": null, "onset_of_direct_absorption_at_1_per_μm_eV": 1.25, "onset_above_band_gap_eV": 0.32, "onset_of_direct_absorption_at_10_per_μm_eV": 1.95, "direct_absorption_at_589_nm_per_μm": 12, "efficiency_of_an_ideal_solar_cell_0.5_μm_thick_by_direct_absorption_percent": 22.5}, "ground_state": {"method": "r²SCAN", "program": "dft", "energy_above_hull_meV_per_atom": 68, "magnetic_order": "none"}, "notes_on_the_results": {"notes": ["Every transition is moved up by 0.24 eV, which makes the least direct gap 1.02 eV, as in HSE06. The band gap in HSE06 is 0.93 eV, and without phonons nothing is absorbed between the two.", "The transition across r²SCAN's least direct gap, at Γ, is weak: its Kane energy 2|p|²/m is 0.02 eV, as a mean over polarisations. Several states lie at each end, and the Kane energy is summed over those at one end. The first transition at that point whose mean Kane energy is 1 eV or more lies 1.16 eV higher.", "Up to 8 eV, the mean ε₂, smoothed by 0.1 eV, has a peak of 30 at 4.3 eV.", "Light of 589 nm lies above the direct gap, so the index there is the real part of a complex one, which we haven't tested and which can change fast with the wavelength. The index doesn't rise from 656 nm to 486, where it is 4.20 and 4.14, so it has no Abbe number.", "Sunlight (AM1.5G) offers 51.8 mA/cm² above the band gap of 0.93 eV, of which a film 500 nm thick on a mirror, with no reflection at its front, absorbs 38.6 by direct transitions. With only the radiative loss of a perfect absorber with that gap, a film's efficiency would be 22.5%.", "The onsets share the error of HSE06's gap. In our tests on 27 semiconductors to which it gave under 1 eV, HSE06 missed the measured gap by 0.2 eV on average.", "The remaining notes are on the crystal's structure and ground state.", "At its size, the gap in r²SCAN is typically 20 to 40% too narrow, by our tests, and can be under half the real one."]}, "run_times": {"this_property": ["HSE06 single point with band energies (7 atoms, 5×5×5 k-mesh, bands at 3 k-points): 17 s on 16 vCPUs (AMD EPYC).", "r²SCAN single point with independent-particle optics (7 atoms, 256 k-points, 66 bands, k·p interpolation between the k-points): 21 s on 4 vCPUs (AMD EPYC).", "r²SCAN single point with independent-particle optics (7 atoms, 256 k-points, 1 k-point for the optics, 11 empty bands): 7 s on 4 vCPUs (AMD EPYC).", "Together these used 6.4 vCPU-minutes."]}}